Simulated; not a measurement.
{"formula": "AgHgPS4", "space_group": "Pc", "property": "large polarons", "method": {"name": "r²SCAN, by Fröhlich's model and Feynman's solution of it, from the band masses, the Born charges and the vibrations at Γ", "program": "dft", "known_error": "In our tests on six simple semiconductors and halides, the electrons' coupling lay within 20% of the value that follows from measurements in five (listed by Devreese, arXiv:cond-mat/0004497) and was half of it in CuCl (whose measured phonon we took from memory), and holes, edges of d or f bands and compounds of Pb, Bi or Po weren't tested."}, "notes": ["Spin–orbit coupling is left out. Where an edge is made of the levels of Hg, other than s levels, it can change that carrier's mass severalfold, and the other values change with the mass.", "Masses are in electron masses, at the polar phonons' energy from each band edge, and α is the Fröhlich coupling. The model leaves out short-range forces, which can trap a carrier whatever its α.", "Here k is in the reciprocal vectors of the cell that is given.", "The remaining notes are on the crystal's structure and ground state.", "r²SCAN puts Cu's and Ag's filled d levels too high, so such a compound's gap is typically 0.6 to 1.1 eV too narrow, and can close."], "structure": {"cell": {"a": 6.32, "b": 6.486, "c": 9.835, "beta": 129.13}, "sites": [["Ag", "2a", 0, 0.1379, 0], ["Hg", "2a", 0.2457, 0.3156, 0.745], ["P", "2a", 0.49, 0.1839, 0.4963], ["S", "2a", 0.1302, 0.3091, 0.2832], ["S", "2a", 0.4294, 0.1193, 0.0261], ["S", "2a", 0.6225, 0.3478, 0.7172], ["S", "2a", 0.7762, 0.2148, 0.4602]], "relaxed_in": "r²SCAN", "starting_structure": "a calculated one from the Open Quantum Materials Database"}, "values": {"electron_frohlich_coupling": 1.18, "electron_polaron_binding_meV": 24, "electron_polaron_mass_m_e": 0.38, "hole_frohlich_coupling": 2.04, "hole_polaron_binding_meV": 42, "hole_polaron_mass_m_e": 1.3, "mean_longitudinal_polar_phonon_meV": 20}, "ground_state": {"method": "r²SCAN", "program": "dft", "energy_above_hull_meV_per_atom": 0, "magnetic_order": "none"}, "notes_on_the_results": {"notes": ["ε∞ is 6.60 and ε₀ is 13.2, and 1/ε∞ − 1/ε₀, as a mean over directions, is 0.0753. The longitudinal polar modes that screen most lie between 7 and 67 meV. One mean stands for them only roughly.", "Electrons, at Γ: the conductivity mass is 0.31, and α uses ⟨√m⟩² = 0.31. Summed over the polar modes, α is 1.18, and with a mean phonon of 20 meV the length √(ħ/2mω) is 24.8 Å. The polaron is bound by 24.0 meV, and its mass is 0.38.", "Holes, at the zone-boundary point k = (0, 0.5, 0): the conductivity mass is 0.89, and α uses ⟨√m⟩² = 0.93. Summed over the polar modes, α is 2.04, and with a mean phonon of 20 meV the length √(ħ/2mω) is 14.4 Å. The polaron is bound by 41.9 meV, and its mass is 1.3. Another valley at Γ, 0.08 eV further from the gap, is left out."]}, "run_times": {"this_property": ["r²SCAN DFPT Γ-point phonons, permittivity and Born charges with their ground state (14 atoms, 54 k-points, further k-points of its own for the field's response): 85 s on 16 vCPUs (AMD EPYC).", "r²SCAN single point with band energies, 2 runs (14 atoms, 36 k-points, bands at 105 k-points): 19 to 20 s each on 16 vCPUs (AMD EPYC).", "r²SCAN single point with band energies, 2 runs (14 atoms, 36 k-points, bands at 5 k-points): 12 to 14 s each on 4 vCPUs (AMD EPYC).", "Together these used 35 vCPU-minutes."]}}